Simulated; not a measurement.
{"material": "RhIn on InGaP₂(001)", "family": "metallic compounds on III–V and II–VI semiconductors", "design": {"semiconductor": "InGaP2", "face": "(001)", "contact": "RhIn"}, "name": "RhIn on InGaP₂(001)", "semiconductor": "InGaP2", "semiconductor_face": "(001)", "contact": "RhIn", "contact_structure": "relaxed from COD 1539275", "contact_space_group": "Pm-3m", "spin": "none, so any magnetic order is left out", "terminating_element": null, "segregated_element": null, "method": "Periodic cells of alternating semiconductor and contact, each with two interfaces and its own orientation of the contact, which takes the strain. The learned potential PET-MAD chose each cell's endings and arrangement. Our DFT code then relaxed all but the semiconductor's middle in r²SCAN (PAW, 480 eV). A barrier joins r²SCAN's Fermi level to the bulk's HSE06 band edges through the electrostatic potential in that middle, with spin–orbit coupling in the valence edge. It and the interface energy are means of the cell's two interfaces. The interface energy is against the bulk semiconductor and the strained contact, whose strain energy is the learned potential's, at the chemical potentials given, which are in the middle of any range that is left free, and against the pure element for any added atoms. That with no reservoir has each cell at the potentials that favour it least, of those that the two crystals allow with the difference between the two mixed elements held as given. A relaxation has settled once its forces are under 0.12 eV/Å and the next step promises under 0.03 eV, or once they are under 0.35 eV/Å and two steps have gained under 0.03 eV.", "check_against_measurements": {"summary": "This method failed its comparison with measurements on such contacts. Against 47 published barriers of cleanly laid contacts on III–V crystals, nearly all pure metals and two on an antimony-covered face, it was 0.30 eV off (root mean square), and 0.19 eV too low on average. The difference between two contacts on one crystal was 0.22 eV off, which is worse than the 0.17 eV of predicting none, though the difference between two semiconductors under one metal did beat that. These compounds, the ordered alloys and interface energies are unchecked. So these values are this method's, and aren't known to be a real contact's.", "properties": {}}, "notes": ["every interface is clean and at 0 K; the search lets the outer 3 to 4 Å of each crystal mix, which for a reactive metal can take up most or all of the contact, as that may be only 11 Å thick", "the search is short and can miss the lowest arrangement, and the barriers have no image lowering or band bending", "the k-mesh is shifted to leave out the zone's centre, so states at a band's very edge aren't sampled; a negative barrier means that the Fermi level lies in the band, and its size is rough", "VASP supplied the band edges' small steps from the k-mesh to the true extrema, and the spin–orbit shift", "the two mixed elements' chemical potentials differ as the energies of formation of InP and GaP do, or as nearly as the contact allows", "InGaP₂ is an ordered crystal, which stands for the alloy with equal parts"], "caution": "Some of these results are doubtful; see the notes after them.", "electron_barrier_eV": 0.86, "hole_barrier_eV": 0.87, "hse06_band_gap_eV": 1.73, "interface_energy_J_per_m2": 0.67, "interface_energy_with_no_reservoir_J_per_m2": 0.99, "values_are": "means over the cells", "cells_without_a_result": 0, "barrier_standard_error_eV": 0.08, "barrier_standard_error_is": "from the 0.14 eV by which such a contact's cells usually scatter", "chemical_potentials_against_the_elements_eV": {"In": -0.35, "Ga": -0.64, "P": -0.35, "Rh": -0.68}, "cells": [{"contact_face": "(100)", "contact_strains_percent": [-1.3, -1.3], "area_angstrom2": 80.1, "formula": "Ga20In65P47Rh32", "electron_barrier_eV": 0.97, "hole_barrier_eV": 0.77, "interface_energy_J_per_m2": 0.81, "k_mesh": [4, 4, 1], "largest_force_eV_per_angstrom": 0.044, "relaxation_settled": true, "thickest_mixed_layer_angstrom": 0.0, "contact_atoms": 72, "contact_atoms_over_3.6_angstrom_from_the_semiconductors": 56, "structure_from_the_learned_potential": {"lattice_angstrom": [[4.002, 8.004, 0.0], [-8.004, 4.002, 0.0], [3.775, -1.988, 42.69]], "species": ["In", "In", "In", "In", "In", "In", "In", "In", "Rh", "Rh", "Rh", "Rh", "Rh", "Rh", "Rh", "Rh", "In", "In", "In", "In", "In", "In", "In", "In", "P", "P", "P", "P", "P", "P", "In", "In", "In", "In", "In", "P", "P", "P", "P", "P", "Ga", "Ga", "Ga", "Ga", "Ga", "P", "P", "P", "P", "P", "In", "In", "In", "In", "In", "P", "P", "P", "P", "P", "Ga", "Ga", "Ga", "Ga", "Ga", "P", "P", "P", "P", "P", "In", "In", "In", "In", "In", "P", "P", "P", "P", "P", "Ga", "Ga", "Ga", "Ga", "Ga", "P", "P", "P", "P", "P", "In", "In", "In", "In", "In", "P", "P", "P", "P", "P", "Ga", "Ga", "Ga", "Ga", "Ga", "P", "P", "P", "P", "P", "In", "In", "In", "In", "In", "P", "In", "In", "In", "In", "In", "In", "In", "In", "Rh", "Rh", "Rh", "Rh", "Rh", "Rh", "Rh", "Rh", "In", "In", "In", "In", "In", "In", "In", "In", "Rh", "Rh", "Rh", "Rh", "Rh", "Rh", "Rh", "Rh", "In", "In", "In", "In", "In", "In", "In", "In", "Rh", "Rh", "Rh", "Rh", "Rh", "Rh", "Rh", "Rh"], "cartesian_positions_angstrom": [[-2.179, 5.462, -17.071], [-1.151, 2.478, -17.066], [0.857, 6.49, -17.061], [-0.174, 9.468, -17.061], [-3.197, 8.492, -17.044], [-5.19, 4.487, -17.03], [-4.147, 11.494, -17.028], [-6.147, 7.487, -17.015], [-1.208, 7.447, -15.487], [-0.156, 4.475, -15.441], [-3.179, 3.449, -15.421], [1.881, 8.497, -15.436], [-2.177, 10.496, -15.352], [-4.169, 6.464, -15.319], [-7.17, 5.491, -15.285], [-5.149, 9.553, -15.257], [0.748, 6.457, -13.823], [-0.148, 9.48, -13.811], [-3.093, 8.485, -13.792], [-1.174, 2.51, -13.755], [-2.182, 5.423, -13.751], [-5.106, 4.46, -13.708], [-6.164, 7.522, -13.701], [-4.193, 11.546, -13.535], [0.08, 7.888, -11.802], [-1.326, 4.081, -11.569], [-6.296, 4.0, -11.518], [2.191, 8.045, -11.328], [-3.194, 7.994, -11.298], [-5.409, 7.967, -11.217], [-2.026, 6.01, -10.008], [-2.108, 9.998, -9.979], [-1.953, 2.18, -9.921], [-6.02, 5.904, -9.841], [2.068, 6.04, -9.764], [-0.037, 10.01, -8.445], [-0.038, 6.025, -8.371], [-3.981, 5.929, -8.323], [-0.004, 2.039, -8.289], [-3.957, 10.031, -8.22], [-4.01, 3.96, -7.034], [-3.983, 7.97, -7.019], [-0.007, 0.035, -6.971], [0.001, 4.038, -7.018], [-0.001, 8.027, -7.076], [-5.993, 4.003, -5.7], [2.009, 4.005, -5.718], [1.974, 8.014, -5.716], [-2.006, 3.992, -5.717], [-1.979, 7.999, -5.722], [-2.001, 10.005, -4.164], [-6.003, 6.003, -4.164], [2.001, 6.003, -4.164], [-2.001, 2.001, -4.164], [-2.001, 6.003, -4.164], [0.0, 10.005, -2.616], [-4.002, 6.003, -2.616], [-4.002, 10.005, -2.616], [0.0, 2.001, -2.616], [0.0, 6.003, -2.616], [-4.002, 4.002, -1.308], [-4.002, 8.004, -1.308], [0.0, 0.0, -1.308], [0.0, 4.002, -1.308], [0.0, 8.004, -1.308], [-6.003, 4.002, 0.0], [2.001, 4.002, 0.0], [2.001, 8.004, 0.0], [-2.001, 4.002, 0.0], [-2.001, 8.004, 0.0], [-2.001, 10.005, 1.549], [-6.003, 6.003, 1.549], [2.001, 6.003, 1.549], [-2.001, 2.001, 1.549], [-2.001, 6.003, 1.549], [0.0, 10.005, 3.098], [-4.002, 6.003, 3.098], [-4.002, 10.005, 3.098], [0.0, 2.001, 3.098], [0.0, 6.003, 3.098], [-4.002, 4.002, 4.406], [-4.002, 8.004, 4.406], [0.0, 0.0, 4.406], [0.0, 4.002, 4.406], [0.0, 8.004, 4.406], [-6.005, 3.999, 5.708], [2.003, 3.998, 5.708], [2.0, 7.989, 5.707], [-2.0, 3.995, 5.71], [-2.0, 8.005, 5.707], [-2.016, 1.987, 7.257], [-1.986, 6.004, 7.257], [-6.008, 6.002, 7.263], [-2.019, 10.005, 7.264], [2.008, 5.993, 7.27], [-3.993, 6.044, 8.791], [-0.019, 9.994, 8.799], [-0.015, 1.954, 8.805], [0.012, 5.946, 8.815], [-4.006, 10.025, 8.845], [-4.009, 4.033, 10.059], [0.011, 7.963, 10.084], [-0.009, 3.923, 10.126], [-4.016, 8.033, 10.145], [0.009, 0.002, 10.192], [-2.039, 3.962, 11.406], [-1.965, 7.973, 11.417], [-5.935, 4.08, 11.447], [1.955, 8.014, 11.46], [-6.032, 7.927, 11.464], [-1.54, 10.025, 12.884], [-2.315, 5.968, 12.928], [1.712, 5.962, 12.971], [-2.296, 2.001, 13.05], [-5.594, 6.013, 13.151], [-3.885, 9.992, 13.905], [0.601, 6.462, 15.63], [-0.385, 9.536, 15.664], [-1.351, 2.486, 15.689], [-2.406, 5.504, 15.721], [1.598, 3.459, 15.765], [-5.388, 4.534, 15.797], [3.638, 7.532, 15.835], [-3.445, 8.459, 15.845], [-1.368, 7.518, 17.312], [1.587, 8.474, 17.332], [-3.379, 3.496, 17.35], [-0.395, 4.491, 17.36], [-2.347, 10.505, 17.474], [2.558, 5.487, 17.477], [0.599, 1.478, 17.462], [-4.384, 6.505, 17.476], [-1.412, 2.489, 19.04], [0.585, 6.502, 19.05], [-0.37, 9.492, 19.053], [-2.375, 5.499, 19.05], [3.597, 7.482, 19.08], [-3.383, 8.51, 19.08], [1.595, 3.492, 19.085], [-5.38, 4.495, 19.088], [0.596, 1.49, 20.724], [-2.381, 10.497, 20.737], [-3.384, 3.494, 20.717], [1.606, 8.494, 20.716], [2.597, 5.493, 20.742], [-4.383, 6.499, 20.728], [-1.388, 7.499, 20.714], [-0.4, 4.493, 20.716], [1.603, 3.487, 22.357], [-5.391, 4.5, 22.353], [-2.386, 5.497, 22.356], [-1.396, 2.493, 22.353], [3.607, 7.493, 22.356], [-3.39, 8.498, 22.355], [-0.384, 9.498, 22.357], [0.6, 6.495, 22.354], [0.595, 1.485, 23.989], [-2.379, 10.499, 23.975], [-3.386, 3.5, 23.991], [1.605, 8.496, 23.994], [2.601, 5.489, 23.976], [-4.377, 6.494, 23.986], [-1.389, 7.5, 23.999], [-0.402, 4.49, 24.003]]}, "structure_relaxed_in_r2scan": {"lattice_angstrom": [[4.002, 8.004, 0.0], [-8.004, 4.002, 0.0], [3.783, -1.997, 42.652]], "species": ["In", "In", "In", "In", "In", "In", "In", "In", "Rh", "Rh", "Rh", "Rh", "Rh", "Rh", "Rh", "Rh", "In", "In", "In", "In", "In", "In", "In", "In", "P", "P", "P", "P", "P", "P", "In", "In", "In", "In", "In", "P", "P", "P", "P", "P", "Ga", "Ga", "Ga", "Ga", "Ga", "P", "P", "P", "P", "P", "In", "In", "In", "In", "In", "P", "P", "P", "P", "P", "Ga", "Ga", "Ga", "Ga", "Ga", "P", "P", "P", "P", "P", "In", "In", "In", "In", "In", "P", "P", "P", "P", "P", "Ga", "Ga", "Ga", "Ga", "Ga", "P", "P", "P", "P", "P", "In", "In", "In", "In", "In", "P", "P", "P", "P", "P", "Ga", "Ga", "Ga", "Ga", "Ga", "P", "P", "P", "P", "P", "In", "In", "In", "In", "In", "P", "In", "In", "In", "In", "In", "In", "In", "In", "Rh", "Rh", "Rh", "Rh", "Rh", "Rh", "Rh", "Rh", "In", "In", "In", "In", "In", "In", "In", "In", "Rh", "Rh", "Rh", "Rh", "Rh", "Rh", "Rh", "Rh", "In", "In", "In", "In", "In", "In", "In", "In", "Rh", "Rh", "Rh", "Rh", "Rh", "Rh", "Rh", "Rh"], "cartesian_positions_angstrom": [[-2.182, 5.462, -17.07], [-1.16, 2.49, -17.058], [0.847, 6.498, -17.056], [-0.184, 9.474, -17.06], [-3.204, 8.503, -17.035], [-5.193, 4.489, -17.026], [-4.15, 11.503, -17.007], [-6.15, 7.497, -17.007], [-1.221, 7.455, -15.497], [-0.154, 4.489, -15.454], [-3.196, 3.452, -15.423], [1.854, 8.502, -15.454], [-2.182, 10.497, -15.36], [-4.164, 6.466, -15.349], [-7.167, 5.502, -15.309], [-5.147, 9.574, -15.255], [0.745, 6.48, -13.824], [-0.154, 9.475, -13.811], [-3.107, 8.487, -13.796], [-1.175, 2.512, -13.784], [-2.179, 5.417, -13.77], [-5.122, 4.466, -13.729], [-6.161, 7.536, -13.722], [-4.199, 11.57, -13.508], [0.073, 7.897, -11.785], [-1.31, 4.064, -11.581], [-6.263, 3.994, -11.521], [2.195, 8.037, -11.315], [-3.216, 7.98, -11.301], [-5.434, 7.963, -11.223], [-2.025, 6.004, -10.013], [-2.093, 9.976, -9.984], [-1.95, 2.178, -9.92], [-6.015, 5.897, -9.832], [2.072, 6.03, -9.757], [-0.028, 9.996, -8.448], [-0.039, 6.019, -8.377], [-3.973, 5.924, -8.325], [-0.004, 2.036, -8.292], [-3.948, 10.027, -8.227], [-4.007, 3.95, -7.037], [-3.981, 7.967, -7.018], [-0.007, 0.032, -6.976], [0.0, 4.033, -7.016], [0.004, 8.019, -7.075], [-5.992, 4.003, -5.706], [2.01, 4.006, -5.72], [1.977, 8.012, -5.718], [-2.006, 3.992, -5.718], [-1.977, 8.0, -5.723], [-2.001, 10.005, -4.164], [-6.003, 6.003, -4.164], [2.001, 6.003, -4.164], [-2.001, 2.001, -4.164], [-2.001, 6.003, -4.164], [0.0, 10.005, -2.616], [-4.002, 6.003, -2.616], [-4.002, 10.005, -2.616], [0.0, 2.001, -2.616], [0.0, 6.003, -2.616], [-4.002, 4.002, -1.308], [-4.002, 8.004, -1.308], [0.0, 0.0, -1.308], [0.0, 4.002, -1.308], [0.0, 8.004, -1.308], [-6.003, 4.002, 0.0], [2.001, 4.002, 0.0], [2.001, 8.004, 0.0], [-2.001, 4.002, 0.0], [-2.001, 8.004, 0.0], [-2.001, 10.005, 1.549], [-6.003, 6.003, 1.549], [2.001, 6.003, 1.549], [-2.001, 2.001, 1.549], [-2.001, 6.003, 1.549], [0.0, 10.005, 3.098], [-4.002, 6.003, 3.098], [-4.002, 10.005, 3.098], [0.0, 2.001, 3.098], [0.0, 6.003, 3.098], [-4.002, 4.002, 4.406], [-4.002, 8.004, 4.406], [0.0, 0.0, 4.406], [0.0, 4.002, 4.406], [0.0, 8.004, 4.406], [-6.004, 4.004, 5.71], [2.002, 3.999, 5.708], [1.999, 7.993, 5.71], [-2.002, 3.996, 5.714], [-2.0, 8.008, 5.71], [-2.015, 1.987, 7.261], [-1.99, 6.006, 7.257], [-6.004, 6.004, 7.263], [-2.013, 10.009, 7.263], [2.009, 5.993, 7.267], [-3.994, 6.054, 8.797], [-0.018, 10.0, 8.806], [-0.009, 1.955, 8.806], [0.011, 5.955, 8.812], [-4.004, 10.024, 8.838], [-4.012, 4.043, 10.059], [0.004, 7.967, 10.086], [0.001, 3.931, 10.11], [-4.014, 8.044, 10.151], [0.01, -0.005, 10.18], [-2.03, 3.984, 11.39], [-1.967, 7.976, 11.425], [-5.943, 4.068, 11.441], [1.959, 8.017, 11.449], [-6.037, 7.952, 11.454], [-1.537, 10.022, 12.908], [-2.263, 5.966, 12.968], [1.69, 5.981, 12.973], [-2.186, 2.024, 13.019], [-5.678, 6.018, 13.146], [-3.896, 9.978, 13.905], [0.616, 6.45, 15.635], [-0.396, 9.539, 15.673], [-1.363, 2.477, 15.705], [-2.392, 5.522, 15.752], [1.593, 3.444, 15.762], [-5.374, 4.535, 15.817], [3.656, 7.501, 15.869], [-3.45, 8.472, 15.881], [-1.343, 7.534, 17.32], [1.584, 8.467, 17.344], [-3.375, 3.498, 17.38], [-0.395, 4.487, 17.377], [-2.342, 10.499, 17.509], [2.555, 5.481, 17.511], [0.584, 1.469, 17.453], [-4.378, 6.511, 17.496], [-1.402, 2.485, 19.041], [0.582, 6.501, 19.051], [-0.362, 9.489, 19.058], [-2.366, 5.502, 19.046], [3.598, 7.483, 19.086], [-3.378, 8.508, 19.088], [1.587, 3.48, 19.085], [-5.384, 4.502, 19.09], [0.596, 1.485, 20.721], [-2.376, 10.498, 20.731], [-3.382, 3.495, 20.703], [1.608, 8.493, 20.707], [2.596, 5.489, 20.732], [-4.379, 6.499, 20.72], [-1.389, 7.5, 20.7], [-0.398, 4.492, 20.717], [1.606, 3.483, 22.34], [-5.391, 4.498, 22.338], [-2.381, 5.497, 22.342], [-1.396, 2.492, 22.34], [3.61, 7.488, 22.343], [-3.386, 8.5, 22.343], [-0.384, 9.495, 22.344], [0.599, 6.497, 22.34], [0.596, 1.484, 23.977], [-2.372, 10.499, 23.974], [-3.388, 3.501, 23.983], [1.605, 8.495, 23.981], [2.596, 5.488, 23.959], [-4.372, 6.491, 23.966], [-1.388, 7.502, 24.004], [-0.397, 4.49, 23.998]]}}, {"contact_face": "(100)", "contact_strains_percent": [-6.9, -6.9], "area_angstrom2": 80.1, "formula": "Ga19In57P45Rh45", "electron_barrier_eV": 0.73, "hole_barrier_eV": 1.0, "interface_energy_J_per_m2": 0.57, "rough_electron_barriers_at_the_semiconductors_upper_and_lower_faces_from_the_field_in_its_middle_eV": [0.63, 0.84], "k_mesh": [4, 4, 1], "largest_force_eV_per_angstrom": 0.076, "relaxation_settled": true, "thickest_mixed_layer_angstrom": 1.0, "contact_atoms": 81, "contact_atoms_over_3.6_angstrom_from_the_semiconductors": 53, "structure_from_the_learned_potential": {"lattice_angstrom": [[4.002, 8.004, 0.0], [-8.004, 4.002, 0.0], [5.26, 2.219, 39.867]], "species": ["In", "In", "In", "In", "In", "In", "In", "In", "In", "Rh", "Rh", "Rh", "Rh", "Rh", "Rh", "Rh", "Rh", "Rh", "P", "P", "P", "P", "P", "In", "In", "In", "In", "In", "P", "P", "P", "P", "P", "Ga", "Ga", "Ga", "Ga", "Ga", "P", "P", "P", "P", "P", "In", "In", "In", "In", "In", "P", "P", "P", "P", "P", "Ga", "Ga", "Ga", "Ga", "Ga", "P", "P", "P", "P", "P", "In", "In", "In", "In", "In", "P", "P", "P", "P", "P", "Ga", "Ga", "Ga", "Ga", "Ga", "P", "P", "P", "P", "P", "In", "In", "In", "In", "In", "P", "P", "P", "P", "P", "Ga", "Ga", "Ga", "Ga", "Rh", "P", "P", "In", "P", "P", "P", "Rh", "Rh", "Rh", "Rh", "Rh", "Rh", "Rh", "Rh", "In", "In", "In", "In", "In", "In", "In", "In", "In", "Rh", "Rh", "Rh", "Rh", "Rh", "Rh", "Rh", "Rh", "Rh", "In", "In", "In", "In", "In", "In", "In", "In", "In", "Rh", "Rh", "Rh", "Rh", "Rh", "Rh", "Rh", "Rh", "Rh", "In", "In", "In", "In", "In", "In", "In", "In", "In", "Rh", "Rh", "Rh", "Rh", "Rh", "Rh", "Rh", "Rh", "Rh"], "cartesian_positions_angstrom": [[-1.895, 4.408, -14.635], [-5.948, 3.074, -14.632], [-0.576, 0.377, -14.599], [-0.593, 7.028, -14.599], [-3.283, 8.386, -14.572], [-3.243, 1.704, -14.511], [2.086, 5.686, -14.436], [-4.611, 5.78, -14.417], [0.74, 3.066, -14.391], [-3.859, 3.758, -12.766], [-1.368, 9.051, -12.701], [-1.308, 2.333, -12.608], [1.486, 7.637, -12.614], [-0.053, 5.108, -12.501], [-3.851, 10.436, -12.502], [-2.543, 6.418, -12.491], [-6.674, 5.022, -12.451], [-5.308, 7.798, -12.298], [-5.696, 3.159, -11.605], [-0.496, 7.235, -11.553], [-1.992, 4.252, -11.515], [-0.678, 0.394, -11.471], [-3.294, 8.344, -11.444], [1.912, 5.634, -10.446], [-6.001, 6.266, -10.171], [-1.894, 2.104, -9.84], [-2.01, 6.042, -9.603], [-2.119, 9.833, -9.506], [0.181, 5.965, -8.369], [-4.154, 6.027, -8.34], [0.134, 2.078, -8.342], [-3.926, 1.94, -8.315], [-4.302, 10.033, -8.363], [-4.015, 4.01, -7.028], [-4.066, 8.047, -7.025], [-0.019, 0.029, -7.069], [0.039, 4.027, -7.003], [0.07, 7.936, -7.01], [-6.021, 3.986, -5.742], [2.0, 4.0, -5.67], [2.032, 8.014, -5.694], [-1.997, 4.01, -5.737], [-2.0, 8.002, -5.765], [-2.001, 10.005, -4.164], [-6.003, 6.003, -4.164], [2.001, 6.003, -4.164], [-2.001, 2.001, -4.164], [-2.001, 6.003, -4.164], [0.0, 10.005, -2.616], [-4.002, 6.003, -2.616], [-4.002, 10.005, -2.616], [0.0, 2.001, -2.616], [0.0, 6.003, -2.616], [-4.002, 4.002, -1.308], [-4.002, 8.004, -1.308], [0.0, 0.0, -1.308], [0.0, 4.002, -1.308], [0.0, 8.004, -1.308], [-6.003, 4.002, 0.0], [2.001, 4.002, 0.0], [2.001, 8.004, 0.0], [-2.001, 4.002, 0.0], [-2.001, 8.004, 0.0], [-2.001, 10.005, 1.549], [-6.003, 6.003, 1.549], [2.001, 6.003, 1.549], [-2.001, 2.001, 1.549], [-2.001, 6.003, 1.549], [0.0, 10.005, 3.098], [-4.002, 6.003, 3.098], [-4.002, 10.005, 3.098], [0.0, 2.001, 3.098], [0.0, 6.003, 3.098], [-4.002, 4.002, 4.406], [-4.002, 8.004, 4.406], [0.0, 0.0, 4.406], [0.0, 4.002, 4.406], [0.0, 8.004, 4.406], [-5.993, 3.977, 5.707], [1.985, 4.026, 5.724], [1.974, 7.955, 5.718], [-1.98, 4.013, 5.726], [-1.986, 8.025, 5.717], [-6.032, 6.0, 7.214], [-1.982, 1.974, 7.224], [-1.888, 6.04, 7.262], [-2.043, 10.008, 7.302], [1.917, 5.986, 7.343], [-3.939, 6.219, 8.701], [0.026, 9.965, 8.76], [0.001, 1.696, 8.762], [-4.076, 10.125, 8.852], [-0.046, 5.637, 9.074], [-4.164, 4.079, 9.581], [-4.211, 8.169, 10.05], [-0.129, 3.514, 10.156], [3.766, 7.904, 10.471], [0.312, 9.091, 10.898], [0.393, 6.875, 10.895], [-5.887, 4.604, 11.078], [-2.842, 5.828, 11.628], [-6.022, 7.885, 11.588], [-1.954, 2.589, 11.632], [-1.74, 9.38, 11.789], [-3.989, 3.518, 12.041], [-3.784, 8.431, 12.503], [2.62, 8.575, 12.55], [-2.745, 11.178, 12.605], [1.429, 5.849, 12.602], [-1.057, 7.37, 12.654], [-0.005, 3.235, 12.712], [-5.383, 5.987, 12.767], [-0.643, 5.274, 14.475], [-4.657, 10.563, 14.503], [0.597, 1.249, 14.522], [-2.07, 2.646, 14.524], [0.736, 7.97, 14.574], [-3.307, 6.625, 14.622], [-4.692, 3.945, 14.617], [-1.973, 9.276, 14.669], [-5.985, 7.937, 14.664], [-5.353, 5.934, 16.341], [-2.642, 4.619, 16.338], [-0.031, 3.276, 16.313], [-2.694, 11.285, 16.354], [0.024, 9.957, 16.363], [2.671, 8.616, 16.343], [-3.995, 8.62, 16.41], [-1.29, 7.257, 16.335], [1.355, 5.943, 16.335], [-6.017, 7.938, 18.16], [-3.327, 6.605, 18.152], [-0.65, 5.272, 18.15], [-7.343, 5.287, 18.152], [-4.669, 3.951, 18.154], [-1.985, 2.612, 18.17], [-4.674, 10.621, 18.167], [-1.989, 9.275, 18.164], [0.68, 7.937, 18.161], [-5.336, 5.947, 19.949], [-2.659, 4.615, 19.945], [0.009, 3.278, 19.973], [-2.667, 11.283, 19.947], [0.006, 9.945, 19.926], [2.674, 8.612, 19.966], [-4.003, 8.606, 19.941], [-1.326, 7.27, 19.95], [1.337, 5.936, 19.962], [-5.992, 7.946, 21.771], [-3.328, 6.613, 21.74], [-0.667, 5.285, 21.758], [-7.331, 5.269, 21.748], [-4.665, 3.936, 21.729], [-2.008, 2.61, 21.738], [-4.662, 10.608, 21.743], [-1.996, 9.278, 21.728], [0.663, 7.949, 21.744], [-5.325, 5.921, 23.557], [-2.692, 4.595, 23.538], [0.009, 3.268, 23.544], [-2.627, 11.254, 23.55], [-0.021, 9.939, 23.583], [2.644, 8.616, 23.537], [-3.977, 8.61, 23.555], [-1.322, 7.325, 23.578], [1.336, 5.965, 23.566]]}, "structure_relaxed_in_r2scan": {"lattice_angstrom": [[4.002, 8.004, 0.0], [-8.004, 4.002, 0.0], [5.241, 2.214, 39.864]], "species": ["In", "In", "In", "In", "In", "In", "In", "In", "In", "Rh", "Rh", "Rh", "Rh", "Rh", "Rh", "Rh", "Rh", "Rh", "P", "P", "P", "P", "P", "In", "In", "In", "In", "In", "P", "P", "P", "P", "P", "Ga", "Ga", "Ga", "Ga", "Ga", "P", "P", "P", "P", "P", "In", "In", "In", "In", "In", "P", "P", "P", "P", "P", "Ga", "Ga", "Ga", "Ga", "Ga", "P", "P", "P", "P", "P", "In", "In", "In", "In", "In", "P", "P", "P", "P", "P", "Ga", "Ga", "Ga", "Ga", "Ga", "P", "P", "P", "P", "P", "In", "In", "In", "In", "In", "P", "P", "P", "P", "P", "Ga", "Ga", "Ga", "Ga", "Rh", "P", "P", "In", "P", "P", "P", "Rh", "Rh", "Rh", "Rh", "Rh", "Rh", "Rh", "Rh", "In", "In", "In", "In", "In", "In", "In", "In", "In", "Rh", "Rh", "Rh", "Rh", "Rh", "Rh", "Rh", "Rh", "Rh", "In", "In", "In", "In", "In", "In", "In", "In", "In", "Rh", "Rh", "Rh", "Rh", "Rh", "Rh", "Rh", "Rh", "Rh", "In", "In", "In", "In", "In", "In", "In", "In", "In", "Rh", "Rh", "Rh", "Rh", "Rh", "Rh", "Rh", "Rh", "Rh"], "cartesian_positions_angstrom": [[-1.884, 4.412, -14.628], [-5.934, 3.085, -14.638], [-0.575, 0.399, -14.585], [-0.582, 7.037, -14.588], [-3.258, 8.395, -14.562], [-3.223, 1.714, -14.522], [2.097, 5.697, -14.436], [-4.597, 5.79, -14.42], [0.756, 3.07, -14.381], [-3.857, 3.76, -12.775], [-1.313, 9.075, -12.716], [-1.298, 2.342, -12.574], [1.473, 7.65, -12.588], [-0.058, 5.107, -12.526], [-3.824, 10.441, -12.539], [-2.552, 6.435, -12.466], [-6.65, 5.023, -12.465], [-5.344, 7.816, -12.265], [-5.69, 3.15, -11.608], [-0.502, 7.236, -11.54], [-1.994, 4.271, -11.521], [-0.649, 0.383, -11.481], [-3.316, 8.374, -11.46], [1.884, 5.632, -10.405], [-6.005, 6.262, -10.173], [-1.918, 2.116, -9.859], [-2.012, 6.078, -9.603], [-2.122, 9.799, -9.514], [0.162, 5.951, -8.348], [-4.155, 6.01, -8.34], [0.111, 2.066, -8.349], [-3.93, 1.928, -8.31], [-4.3, 10.036, -8.352], [-4.018, 3.999, -7.03], [-4.068, 8.038, -7.027], [-0.023, 0.028, -7.071], [0.031, 4.008, -6.999], [0.068, 7.93, -7.003], [-6.024, 3.988, -5.736], [1.995, 3.998, -5.665], [2.031, 8.014, -5.687], [-2.003, 4.007, -5.728], [-2.003, 8.002, -5.755], [-2.001, 10.005, -4.164], [-6.003, 6.003, -4.164], [2.001, 6.003, -4.164], [-2.001, 2.001, -4.164], [-2.001, 6.003, -4.164], [0.0, 10.005, -2.616], [-4.002, 6.003, -2.616], [-4.002, 10.005, -2.616], [0.0, 2.001, -2.616], [0.0, 6.003, -2.616], [-4.002, 4.002, -1.308], [-4.002, 8.004, -1.308], [0.0, 0.0, -1.308], [0.0, 4.002, -1.308], [0.0, 8.004, -1.308], [-6.003, 4.002, 0.0], [2.001, 4.002, 0.0], [2.001, 8.004, 0.0], [-2.001, 4.002, 0.0], [-2.001, 8.004, 0.0], [-2.001, 10.005, 1.549], [-6.003, 6.003, 1.549], [2.001, 6.003, 1.549], [-2.001, 2.001, 1.549], [-2.001, 6.003, 1.549], [0.0, 10.005, 3.098], [-4.002, 6.003, 3.098], [-4.002, 10.005, 3.098], [0.0, 2.001, 3.098], [0.0, 6.003, 3.098], [-4.002, 4.002, 4.406], [-4.002, 8.004, 4.406], [0.0, 0.0, 4.406], [0.0, 4.002, 4.406], [0.0, 8.004, 4.406], [-5.996, 3.974, 5.7], [1.983, 4.028, 5.723], [1.976, 7.949, 5.717], [-1.982, 4.018, 5.715], [-1.986, 8.022, 5.714], [-6.053, 5.992, 7.202], [-1.971, 1.977, 7.206], [-1.893, 6.035, 7.264], [-2.032, 10.004, 7.298], [1.92, 5.981, 7.36], [-3.966, 6.202, 8.667], [0.045, 9.986, 8.742], [-0.003, 1.691, 8.77], [-4.058, 10.108, 8.87], [-0.051, 5.648, 9.071], [-4.123, 4.082, 9.626], [-4.25, 8.121, 10.022], [-0.104, 3.525, 10.15], [3.818, 7.91, 10.474], [0.315, 9.114, 10.896], [0.459, 6.898, 10.876], [-5.863, 4.585, 11.118], [-2.794, 5.812, 11.699], [-5.997, 7.893, 11.608], [-1.963, 2.569, 11.645], [-1.688, 9.384, 11.858], [-3.973, 3.527, 12.114], [-3.743, 8.42, 12.455], [2.626, 8.517, 12.559], [-2.742, 11.16, 12.645], [1.47, 5.864, 12.622], [-0.984, 7.361, 12.66], [0.011, 3.252, 12.685], [-5.353, 5.992, 12.801], [-0.648, 5.29, 14.482], [-4.656, 10.572, 14.534], [0.577, 1.258, 14.511], [-2.099, 2.678, 14.478], [0.737, 7.966, 14.611], [-3.325, 6.645, 14.657], [-4.716, 3.959, 14.66], [-2.002, 9.278, 14.69], [-6.0, 7.949, 14.652], [-5.374, 5.957, 16.355], [-2.653, 4.618, 16.374], [-0.048, 3.284, 16.304], [-2.706, 11.296, 16.398], [0.024, 9.962, 16.373], [2.664, 8.645, 16.343], [-4.02, 8.632, 16.445], [-1.31, 7.269, 16.348], [1.351, 5.941, 16.349], [-6.034, 7.946, 18.183], [-3.337, 6.612, 18.173], [-0.65, 5.28, 18.162], [-7.354, 5.299, 18.17], [-4.678, 3.96, 18.165], [-1.986, 2.619, 18.177], [-4.691, 10.636, 18.19], [-1.996, 9.28, 18.169], [0.677, 7.934, 18.166], [-5.342, 5.952, 19.955], [-2.665, 4.616, 19.947], [-0.002, 3.283, 19.993], [-2.67, 11.286, 19.949], [0.006, 9.948, 19.912], [2.656, 8.627, 19.981], [-4.008, 8.613, 19.957], [-1.332, 7.281, 19.951], [1.33, 5.942, 19.99], [-5.997, 7.945, 21.761], [-3.333, 6.613, 21.74], [-0.677, 5.29, 21.753], [-7.335, 5.271, 21.74], [-4.668, 3.938, 21.719], [-2.018, 2.617, 21.748], [-4.664, 10.621, 21.743], [-1.991, 9.283, 21.723], [0.654, 7.956, 21.743], [-5.336, 5.923, 23.557], [-2.702, 4.603, 23.539], [0.013, 3.271, 23.544], [-2.628, 11.263, 23.551], [-0.023, 9.944, 23.587], [2.644, 8.62, 23.53], [-3.983, 8.616, 23.527], [-1.328, 7.326, 23.576], [1.329, 5.964, 23.558]]}}, {"contact_face": "(110)", "contact_strains_percent": [-1.3, -6.9], "area_angstrom2": 80.1, "formula": "Ga20In61P40Rh34", "electron_barrier_eV": 0.89, "hole_barrier_eV": 0.85, "interface_energy_J_per_m2": 0.64, "rough_electron_barriers_at_the_semiconductors_upper_and_lower_faces_from_the_field_in_its_middle_eV": [0.96, 0.82], "k_mesh": [4, 4, 1], "largest_force_eV_per_angstrom": 0.071, "relaxation_settled": true, "thickest_mixed_layer_angstrom": 0.0, "contact_atoms": 70, "contact_atoms_over_3.6_angstrom_from_the_semiconductors": 48, "structure_from_the_learned_potential": {"lattice_angstrom": [[4.002, 8.004, 0.0], [-8.004, 4.002, 0.0], [-5.024, -2.058, 39.573]], "species": ["In", "In", "In", "In", "In", "In", "Rh", "Rh", "Rh", "Rh", "Rh", "Rh", "Rh", "Rh", "Rh", "Rh", "In", "In", "In", "In", "In", "In", "Rh", "In", "In", "In", "In", "In", "P", "P", "P", "P", "P", "Ga", "Ga", "Ga", "Ga", "Ga", "P", "P", "P", "P", "P", "In", "In", "In", "In", "In", "P", "P", "P", "P", "P", "Ga", "Ga", "Ga", "Ga", "Ga", "P", "P", "P", "P", "P", "In", "In", "In", "In", "In", "P", "P", "P", "P", "P", "Ga", "Ga", "Ga", "Ga", "Ga", "P", "P", "P", "P", "P", "In", "In", "In", "In", "In", "P", "P", "P", "P", "P", "Ga", "Ga", "Ga", "Ga", "Ga", "P", "P", "P", "P", "P", "In", "In", "In", "In", "In", "Rh", "Rh", "Rh", "In", "In", "In", "In", "In", "In", "Rh", "Rh", "Rh", "Rh", "Rh", "Rh", "In", "Rh", "Rh", "In", "In", "In", "In", "In", "In", "In", "In", "In", "In", "In", "Rh", "Rh", "Rh", "Rh", "Rh", "Rh", "In", "In", "In", "In", "In", "In", "Rh", "Rh", "Rh", "Rh", "Rh", "Rh"], "cartesian_positions_angstrom": [[0.005, 10.003, -14.756], [-1.994, 6.009, -14.686], [-2.699, 11.35, -14.726], [-1.293, 0.657, -14.729], [0.685, 4.671, -14.638], [-4.672, 7.344, -14.638], [-1.661, 3.329, -14.734], [-2.328, 8.682, -14.79], [3.0, 5.99, -14.798], [1.016, 2.02, -14.736], [0.353, 7.345, -14.756], [-4.341, 4.662, -14.699], [-1.395, 10.663, -12.464], [-2.596, 1.338, -12.464], [-0.709, 5.356, -12.378], [-3.282, 6.649, -12.377], [1.716, 6.722, -12.415], [-5.709, 5.279, -12.375], [-3.683, 9.322, -12.394], [-0.31, 2.683, -12.361], [-0.951, 8.041, -12.292], [-3.04, 3.962, -12.264], [2.006, 4.002, -11.969], [-1.997, 6.012, -10.055], [-2.065, 1.6, -9.95], [-1.942, 10.401, -9.954], [1.969, 5.545, -9.77], [-5.977, 6.48, -9.752], [-3.952, 10.038, -8.377], [-0.057, 1.977, -8.37], [-0.065, 6.015, -8.346], [-3.932, 6.003, -8.346], [-4.004, 2.004, -8.328], [-3.984, 4.008, -7.014], [-3.946, 8.018, -7.03], [0.003, 0.004, -7.018], [-0.05, 4.0, -7.028], [-0.012, 8.009, -7.011], [-5.998, 4.003, -5.725], [2.005, 4.002, -5.757], [2.003, 8.002, -5.724], [-2.008, 4.001, -5.699], [-1.988, 8.006, -5.699], [-2.001, 10.005, -4.164], [-6.003, 6.003, -4.164], [2.001, 6.003, -4.164], [-2.001, 2.001, -4.164], [-2.001, 6.003, -4.164], [0.0, 10.005, -2.616], [-4.002, 6.003, -2.616], [-4.002, 10.005, -2.616], [0.0, 2.001, -2.616], [0.0, 6.003, -2.616], [-4.002, 4.002, -1.308], [-4.002, 8.004, -1.308], [0.0, 0.0, -1.308], [0.0, 4.002, -1.308], [0.0, 8.004, -1.308], [-6.003, 4.002, 0.0], [2.001, 4.002, 0.0], [2.001, 8.004, 0.0], [-2.001, 4.002, 0.0], [-2.001, 8.004, 0.0], [-2.001, 10.005, 1.549], [-6.003, 6.003, 1.549], [2.001, 6.003, 1.549], [-2.001, 2.001, 1.549], [-2.001, 6.003, 1.549], [0.0, 10.005, 3.098], [-4.002, 6.003, 3.098], [-4.002, 10.005, 3.098], [0.0, 2.001, 3.098], [0.0, 6.003, 3.098], [-4.002, 4.002, 4.406], [-4.002, 8.004, 4.406], [0.0, 0.0, 4.406], [0.0, 4.002, 4.406], [0.0, 8.004, 4.406], [-6.003, 3.992, 5.705], [2.002, 4.002, 5.705], [2.009, 8.018, 5.707], [-2.001, 3.996, 5.73], [-2.008, 7.979, 5.707], [-2.025, 9.985, 7.239], [2.02, 6.014, 7.24], [-6.005, 5.999, 7.242], [-2.012, 5.998, 7.294], [-1.995, 1.996, 7.294], [0.036, 6.07, 8.8], [-0.041, 9.917, 8.8], [0.029, 2.027, 8.825], [-4.035, 5.958, 8.826], [-4.004, 9.996, 8.81], [0.069, 4.094, 10.07], [-4.07, 3.89, 10.069], [-4.0, 7.985, 10.114], [-0.003, 0.001, 10.112], [-0.002, 7.994, 10.229], [-1.999, 3.983, 11.253], [2.035, 4.101, 11.464], [-6.038, 3.868, 11.462], [-2.068, 7.775, 11.515], [2.066, 8.203, 11.514], [-6.004, 5.983, 12.932], [2.263, 6.195, 13.015], [-2.267, 9.784, 13.02], [-2.756, 5.605, 13.01], [-1.248, 2.362, 13.018], [-4.568, 5.391, 15.124], [0.573, 2.58, 15.126], [-2.001, 3.98, 15.236], [-4.33, 2.645, 15.372], [0.324, 5.32, 15.354], [-4.978, 7.972, 15.371], [-7.029, 4.0, 15.387], [-2.164, 6.798, 15.552], [-1.839, 1.171, 15.568], [2.655, 6.596, 15.554], [-2.654, 9.378, 15.559], [1.65, 4.622, 17.793], [-5.66, 3.328, 17.829], [-3.665, 7.322, 17.81], [-0.343, 0.629, 17.839], [-6.006, 5.975, 17.611], [-1.0, 5.946, 17.859], [-3.008, 2.004, 17.891], [-3.337, 4.652, 17.654], [-0.674, 3.295, 17.655], [1.296, 7.3, 17.812], [-1.303, 8.659, 17.815], [-4.005, 9.979, 17.878], [-5.014, 7.967, 20.127], [-7.006, 3.97, 20.172], [0.332, 5.29, 20.146], [-1.671, 1.301, 20.179], [-2.344, 6.632, 20.139], [-4.348, 2.643, 20.187], [0.663, 2.625, 20.042], [2.664, 6.641, 20.21], [-2.008, 3.966, 20.09], [-0.006, 7.969, 20.18], [-4.678, 5.306, 20.046], [-2.676, 9.302, 20.209], [-6.015, 5.953, 22.445], [-4.016, 9.961, 22.533], [-0.676, 3.284, 22.442], [1.322, 7.292, 22.527], [-3.351, 4.625, 22.45], [-1.344, 8.624, 22.519], [-0.347, 0.622, 22.546], [1.657, 4.618, 22.469], [-3.011, 1.958, 22.535], [-1.012, 5.953, 22.474], [-5.679, 3.29, 22.548], [-3.685, 7.285, 22.468]]}, "structure_relaxed_in_r2scan": {"lattice_angstrom": [[4.002, 8.004, 0.0], [-8.004, 4.002, 0.0], [-5.026, -2.05, 39.577]], "species": ["In", "In", "In", "In", "In", "In", "Rh", "Rh", "Rh", "Rh", "Rh", "Rh", "Rh", "Rh", "Rh", "Rh", "In", "In", "In", "In", "In", "In", "Rh", "In", "In", "In", "In", "In", "P", "P", "P", "P", "P", "Ga", "Ga", "Ga", "Ga", "Ga", "P", "P", "P", "P", "P", "In", "In", "In", "In", "In", "P", "P", "P", "P", "P", "Ga", "Ga", "Ga", "Ga", "Ga", "P", "P", "P", "P", "P", "In", "In", "In", "In", "In", "P", "P", "P", "P", "P", "Ga", "Ga", "Ga", "Ga", "Ga", "P", "P", "P", "P", "P", "In", "In", "In", "In", "In", "P", "P", "P", "P", "P", "Ga", "Ga", "Ga", "Ga", "Ga", "P", "P", "P", "P", "P", "In", "In", "In", "In", "In", "Rh", "Rh", "Rh", "In", "In", "In", "In", "In", "In", "Rh", "Rh", "Rh", "Rh", "Rh", "Rh", "In", "Rh", "Rh", "In", "In", "In", "In", "In", "In", "In", "In", "In", "In", "In", "Rh", "Rh", "Rh", "Rh", "Rh", "Rh", "In", "In", "In", "In", "In", "In", "Rh", "Rh", "Rh", "Rh", "Rh", "Rh"], "cartesian_positions_angstrom": [[0.006, 10.003, -14.742], [-1.993, 6.009, -14.684], [-2.71, 11.354, -14.707], [-1.28, 0.649, -14.71], [0.689, 4.669, -14.64], [-4.674, 7.346, -14.639], [-1.657, 3.322, -14.777], [-2.332, 8.688, -14.807], [2.999, 5.983, -14.813], [1.018, 2.025, -14.786], [0.357, 7.348, -14.763], [-4.346, 4.659, -14.73], [-1.388, 10.676, -12.475], [-2.598, 1.327, -12.479], [-0.709, 5.358, -12.391], [-3.282, 6.651, -12.389], [1.726, 6.71, -12.422], [-5.716, 5.293, -12.401], [-3.685, 9.326, -12.384], [-0.306, 2.682, -12.368], [-0.96, 8.044, -12.3], [-3.028, 3.962, -12.288], [2.005, 4.002, -11.938], [-1.998, 6.006, -10.068], [-2.064, 1.577, -9.95], [-1.94, 10.419, -9.952], [1.959, 5.578, -9.781], [-5.958, 6.444, -9.77], [-3.956, 10.029, -8.369], [-0.046, 1.982, -8.369], [-0.074, 6.02, -8.334], [-3.922, 5.993, -8.333], [-4.002, 2.001, -8.319], [-3.985, 4.004, -7.006], [-3.95, 8.016, -7.032], [0.002, 0.002, -7.022], [-0.05, 3.997, -7.033], [-0.015, 8.006, -7.004], [-6.0, 4.002, -5.721], [2.002, 4.002, -5.756], [2.001, 8.005, -5.72], [-2.007, 4.001, -5.694], [-1.993, 8.006, -5.692], [-2.001, 10.005, -4.164], [-6.003, 6.003, -4.164], [2.001, 6.003, -4.164], [-2.001, 2.001, -4.164], [-2.001, 6.003, -4.164], [0.0, 10.005, -2.616], [-4.002, 6.003, -2.616], [-4.002, 10.005, -2.616], [0.0, 2.001, -2.616], [0.0, 6.003, -2.616], [-4.002, 4.002, -1.308], [-4.002, 8.004, -1.308], [0.0, 0.0, -1.308], [0.0, 4.002, -1.308], [0.0, 8.004, -1.308], [-6.003, 4.002, 0.0], [2.001, 4.002, 0.0], [2.001, 8.004, 0.0], [-2.001, 4.002, 0.0], [-2.001, 8.004, 0.0], [-2.001, 10.005, 1.549], [-6.003, 6.003, 1.549], [2.001, 6.003, 1.549], [-2.001, 2.001, 1.549], [-2.001, 6.003, 1.549], [0.0, 10.005, 3.098], [-4.002, 6.003, 3.098], [-4.002, 10.005, 3.098], [0.0, 2.001, 3.098], [0.0, 6.003, 3.098], [-4.002, 4.002, 4.406], [-4.002, 8.004, 4.406], [0.0, 0.0, 4.406], [0.0, 4.002, 4.406], [0.0, 8.004, 4.406], [-6.004, 3.991, 5.704], [2.002, 4.005, 5.704], [2.009, 8.019, 5.707], [-2.001, 3.998, 5.731], [-2.009, 7.981, 5.707], [-2.027, 9.984, 7.242], [2.025, 6.014, 7.243], [-6.004, 5.998, 7.241], [-2.008, 5.999, 7.297], [-1.994, 1.995, 7.297], [0.043, 6.074, 8.799], [-0.044, 9.916, 8.798], [0.032, 2.025, 8.825], [-4.035, 5.962, 8.825], [-4.003, 9.996, 8.818], [0.076, 4.09, 10.062], [-4.08, 3.894, 10.061], [-3.994, 7.981, 10.124], [-0.01, 0.003, 10.123], [-0.002, 7.995, 10.232], [-2.002, 3.985, 11.216], [2.03, 4.096, 11.466], [-6.035, 3.882, 11.464], [-2.06, 7.766, 11.517], [2.058, 8.218, 11.518], [-6.009, 5.987, 12.945], [2.203, 6.205, 13.026], [-2.201, 9.776, 13.028], [-2.728, 5.586, 13.01], [-1.283, 2.383, 13.016], [-4.59, 5.38, 15.152], [0.588, 2.594, 15.156], [-2.0, 3.986, 15.178], [-4.327, 2.637, 15.362], [0.324, 5.333, 15.358], [-4.974, 7.982, 15.382], [-7.032, 3.992, 15.388], [-2.181, 6.783, 15.562], [-1.826, 1.19, 15.576], [2.652, 6.61, 15.57], [-2.653, 9.368, 15.57], [1.647, 4.622, 17.814], [-5.659, 3.334, 17.834], [-3.656, 7.312, 17.849], [-0.349, 0.64, 17.867], [-6.006, 5.978, 17.612], [-1.012, 5.954, 17.892], [-2.998, 2.003, 17.914], [-3.331, 4.641, 17.634], [-0.681, 3.31, 17.64], [1.283, 7.303, 17.793], [-1.289, 8.661, 17.794], [-4.006, 9.979, 17.852], [-5.018, 7.964, 20.133], [-7.006, 3.972, 20.171], [0.325, 5.295, 20.156], [-1.679, 1.302, 20.185], [-2.34, 6.633, 20.161], [-4.345, 2.641, 20.182], [0.659, 2.624, 20.066], [2.665, 6.636, 20.191], [-2.011, 3.968, 20.09], [-0.005, 7.972, 20.176], [-4.682, 5.304, 20.064], [-2.681, 9.308, 20.193], [-6.016, 5.956, 22.454], [-4.016, 9.966, 22.511], [-0.684, 3.292, 22.444], [1.319, 7.296, 22.504], [-3.35, 4.625, 22.452], [-1.344, 8.626, 22.494], [-0.346, 0.632, 22.542], [1.656, 4.619, 22.478], [-3.014, 1.963, 22.527], [-1.018, 5.951, 22.491], [-5.678, 3.298, 22.542], [-3.69, 7.286, 22.479]]}}], "notes_on_the_results": {"notes": ["the search could add or remove atoms at the chemical potentials given, as if from a reservoir, and the interface energy includes what that gained; had the two crystals been their only source, with pure elements left over or the alloy's proportions shifted, the same cells would give 0.99 J/m², or less if those elements reacted in turn", "along (001) this ordered alloy is a stack of pure planes, and the search tried only three of each face's four endings, so which parent compound's layer meets the contact, and a surplus of up to a plane, may come from that limit or from only a slight preference"]}, "run_times": ["structure search with the learned potential PET-MAD, 3 runs (155 to 166 atoms): 738 to 887 s each on 16 vCPUs (AMD EPYC).", "r²SCAN relaxation in our DFT code, 3 runs (155 to 166 atoms): 187 to 237 s each on 16 vCPUs (Intel Xeon).", "r²SCAN single point in our DFT code (164 atoms): 953 s on 60 vCPUs (AMD EPYC).", "r²SCAN single point in our DFT code, 2 runs (155 to 166 atoms): 154 to 315 s each on 60 vCPUs (AMD EPYC)."]}